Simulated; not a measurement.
{"series": "HBr splitting across the bonds of organosilicate glass (SiCOH) with two methyl groups to three Si", "what_changes": "the bond", "about": "These values are gathered from the members' own records, and the series may have further members that aren't given here. A pair of members is compared in the methods that have both. The methods disagree on it if two put it in opposite orders, each by more than any stated margin, and it's otherwise too close to tell if one is within that margin. Signs are counted likewise. A percentage is null where the mean size is within the margin. Agreement between methods doesn't show that they're right.", "quantities": [{"quantity": "the lowest top over the free gas, in eV", "methods_and_checks": ["Plane-wave PAW DFT in VASP 6.6.1, at Γ, in periodic amorphous cells with no surface, which a learned potential quenched or annealed and DFT relaxed. The learned potential PET-MAD searched the bonds, and r²SCAN+rVV10 repeated a few. The other methods are single points at its structures. A molecule H–Y splits across a bond M–X, to give M–Y and X–H. It reacts, with no second one to help it, and energies have no zero-point term. A top is a path's highest saddle, and its barrier counts from the lowest minimum found before it, inside the film. A lowest value is among the few bonds that DFT repeated, and a typical one is a mean over about three near the potential's median. Energies over the free gas include the strain of making room in a cell of fixed volume, which a surface would spare, and which can outweigh the bonds' own energies in a dense film or for a large molecule. At a metal, Y usually ends among several cations, of which M is only one and needn't be the nearest, so a film's different bonds can give much the same products. In a silicate X may have no second Si, so that the reaction there cuts no bridge between two Si. These reactions missed our thin check against measurements: the lowest energies of reaction were about 1.1 eV (530%) too low, the measured ones lay between our lowest and typical ones, and one of three orders was wrong. In small molecules all four functionals put such tops about 0.2 eV (15%) under CCSD(T)'s, so their agreement doesn't bound the error. A typical value is also unsure by about 0.2 eV (11 to 27%), from the choice of bonds. In films with a metal, a harder search moved values by up to 0.4 eV (about half their size), and a large molecule's typical ones by far more."], "members": [{"member": "Si–CH₃", "r²SCAN+rVV10": 1.18, "r²SCAN": 1.47, "rev-vdW-DF2": 1.21, "PBE0-D3(BJ)": 1.23}, {"member": "Si–O", "r²SCAN+rVV10": 0.72, "r²SCAN": 1.01, "rev-vdW-DF2": 0.72, "PBE0-D3(BJ)": 0.7}], "agreement": {"margin": 0.1, "all methods": {"on_each_member's_sign": {"agree": 2, "disagree": 0}, "on_each_pair's_order": {"agree": 1, "disagree": 0}}, "r²SCAN against r²SCAN+rVV10": {"on_each_member's_sign": {"agree": 2, "disagree": 0}, "on_each_pair's_order": {"agree": 1, "disagree": 0}, "mean_difference": 0.29, "mean_absolute_difference_as_percent_of_the_mean_size": 30.5, "mean_absolute_difference_in_changes_between_members_as_percent_of_their_mean_size": 0.0}, "rev-vdW-DF2 against r²SCAN+rVV10": {"on_each_member's_sign": {"agree": 2, "disagree": 0}, "on_each_pair's_order": {"agree": 1, "disagree": 0}, "mean_difference": 0.015, "mean_absolute_difference_as_percent_of_the_mean_size": 1.6, "mean_absolute_difference_in_changes_between_members_as_percent_of_their_mean_size": 6.5}, "PBE0-D3(BJ) against r²SCAN+rVV10": {"on_each_member's_sign": {"agree": 2, "disagree": 0}, "on_each_pair's_order": {"agree": 1, "disagree": 0}, "mean_difference": 0.015, "mean_absolute_difference_as_percent_of_the_mean_size": 3.7, "mean_absolute_difference_in_changes_between_members_as_percent_of_their_mean_size": 15.2}}}, {"quantity": "the barrier at the bond with the lowest top, in eV", "methods_and_checks": ["Plane-wave PAW DFT in VASP 6.6.1, at Γ, in periodic amorphous cells with no surface, which a learned potential quenched or annealed and DFT relaxed. The learned potential PET-MAD searched the bonds, and r²SCAN+rVV10 repeated a few. The other methods are single points at its structures. A molecule H–Y splits across a bond M–X, to give M–Y and X–H. It reacts, with no second one to help it, and energies have no zero-point term. A top is a path's highest saddle, and its barrier counts from the lowest minimum found before it, inside the film. A lowest value is among the few bonds that DFT repeated, and a typical one is a mean over about three near the potential's median. Energies over the free gas include the strain of making room in a cell of fixed volume, which a surface would spare, and which can outweigh the bonds' own energies in a dense film or for a large molecule. At a metal, Y usually ends among several cations, of which M is only one and needn't be the nearest, so a film's different bonds can give much the same products. In a silicate X may have no second Si, so that the reaction there cuts no bridge between two Si. These reactions missed our thin check against measurements: the lowest energies of reaction were about 1.1 eV (530%) too low, the measured ones lay between our lowest and typical ones, and one of three orders was wrong. In small molecules all four functionals put such tops about 0.2 eV (15%) under CCSD(T)'s, so their agreement doesn't bound the error. A typical value is also unsure by about 0.2 eV (11 to 27%), from the choice of bonds. In films with a metal, a harder search moved values by up to 0.4 eV (about half their size), and a large molecule's typical ones by far more."], "members": [{"member": "Si–CH₃", "r²SCAN+rVV10": 1.53, "r²SCAN": 1.56, "rev-vdW-DF2": 1.51, "PBE0-D3(BJ)": 1.59}, {"member": "Si–O", "r²SCAN+rVV10": 0.87, "r²SCAN": 0.86, "rev-vdW-DF2": 0.78, "PBE0-D3(BJ)": 0.84}], "agreement": {"margin": 0.1, "all methods": {"on_each_member's_sign": {"agree": 2, "disagree": 0}, "on_each_pair's_order": {"agree": 1, "disagree": 0}}, "r²SCAN against r²SCAN+rVV10": {"on_each_member's_sign": {"agree": 2, "disagree": 0}, "on_each_pair's_order": {"agree": 1, "disagree": 0}, "mean_difference": 0.01, "mean_absolute_difference_as_percent_of_the_mean_size": 1.7, "mean_absolute_difference_in_changes_between_members_as_percent_of_their_mean_size": 6.1}, "rev-vdW-DF2 against r²SCAN+rVV10": {"on_each_member's_sign": {"agree": 2, "disagree": 0}, "on_each_pair's_order": {"agree": 1, "disagree": 0}, "mean_difference": -0.055, "mean_absolute_difference_as_percent_of_the_mean_size": 4.6, "mean_absolute_difference_in_changes_between_members_as_percent_of_their_mean_size": 10.6}, "PBE0-D3(BJ) against r²SCAN+rVV10": {"on_each_member's_sign": {"agree": 2, "disagree": 0}, "on_each_pair's_order": {"agree": 1, "disagree": 0}, "mean_difference": 0.015, "mean_absolute_difference_as_percent_of_the_mean_size": 3.8, "mean_absolute_difference_in_changes_between_members_as_percent_of_their_mean_size": 13.6}}}, {"quantity": "the lowest energy of reaction, in eV", "methods_and_checks": ["Plane-wave PAW DFT in VASP 6.6.1, at Γ, in periodic amorphous cells with no surface, which a learned potential quenched or annealed and DFT relaxed. The learned potential PET-MAD searched the bonds, and r²SCAN+rVV10 repeated a few. The other methods are single points at its structures. A molecule H–Y splits across a bond M–X, to give M–Y and X–H. It reacts, with no second one to help it, and energies have no zero-point term. A top is a path's highest saddle, and its barrier counts from the lowest minimum found before it, inside the film. A lowest value is among the few bonds that DFT repeated, and a typical one is a mean over about three near the potential's median. Energies over the free gas include the strain of making room in a cell of fixed volume, which a surface would spare, and which can outweigh the bonds' own energies in a dense film or for a large molecule. At a metal, Y usually ends among several cations, of which M is only one and needn't be the nearest, so a film's different bonds can give much the same products. In a silicate X may have no second Si, so that the reaction there cuts no bridge between two Si. These reactions missed our thin check against measurements: the lowest energies of reaction were about 1.1 eV (530%) too low, the measured ones lay between our lowest and typical ones, and one of three orders was wrong. In small molecules all four functionals put such tops about 0.2 eV (15%) under CCSD(T)'s, so their agreement doesn't bound the error. A typical value is also unsure by about 0.2 eV (11 to 27%), from the choice of bonds. In films with a metal, a harder search moved values by up to 0.4 eV (about half their size), and a large molecule's typical ones by far more."], "members": [{"member": "Si–CH₃", "r²SCAN+rVV10": -1.1, "r²SCAN": -1.07, "rev-vdW-DF2": -1.04, "PBE0-D3(BJ)": -1.09}, {"member": "Si–O", "r²SCAN+rVV10": -0.2, "r²SCAN": 0.1, "rev-vdW-DF2": -0.18, "PBE0-D3(BJ)": -0.27}], "agreement": {"margin": 0.1, "all methods": {"on_each_member's_sign": {"agree": 1, "disagree": 0, "too_close_to_tell": 1}, "on_each_pair's_order": {"agree": 1, "disagree": 0}}, "r²SCAN against r²SCAN+rVV10": {"on_each_member's_sign": {"agree": 1, "disagree": 0, "too_close_to_tell": 1}, "on_each_pair's_order": {"agree": 1, "disagree": 0}, "mean_difference": 0.165, "mean_absolute_difference_as_percent_of_the_mean_size": 25.4, "mean_absolute_difference_in_changes_between_members_as_percent_of_their_mean_size": 30.0}, "rev-vdW-DF2 against r²SCAN+rVV10": {"on_each_member's_sign": {"agree": 2, "disagree": 0}, "on_each_pair's_order": {"agree": 1, "disagree": 0}, "mean_difference": 0.04, "mean_absolute_difference_as_percent_of_the_mean_size": 6.2, "mean_absolute_difference_in_changes_between_members_as_percent_of_their_mean_size": 4.4}, "PBE0-D3(BJ) against r²SCAN+rVV10": {"on_each_member's_sign": {"agree": 2, "disagree": 0}, "on_each_pair's_order": {"agree": 1, "disagree": 0}, "mean_difference": -0.03, "mean_absolute_difference_as_percent_of_the_mean_size": 6.2, "mean_absolute_difference_in_changes_between_members_as_percent_of_their_mean_size": 8.9}}}, {"quantity": "a typical top over the free gas, in eV", "methods_and_checks": ["Plane-wave PAW DFT in VASP 6.6.1, at Γ, in periodic amorphous cells with no surface, which a learned potential quenched or annealed and DFT relaxed. The learned potential PET-MAD searched the bonds, and r²SCAN+rVV10 repeated a few. The other methods are single points at its structures. A molecule H–Y splits across a bond M–X, to give M–Y and X–H. It reacts, with no second one to help it, and energies have no zero-point term. A top is a path's highest saddle, and its barrier counts from the lowest minimum found before it, inside the film. A lowest value is among the few bonds that DFT repeated, and a typical one is a mean over about three near the potential's median. Energies over the free gas include the strain of making room in a cell of fixed volume, which a surface would spare, and which can outweigh the bonds' own energies in a dense film or for a large molecule. At a metal, Y usually ends among several cations, of which M is only one and needn't be the nearest, so a film's different bonds can give much the same products. In a silicate X may have no second Si, so that the reaction there cuts no bridge between two Si. These reactions missed our thin check against measurements: the lowest energies of reaction were about 1.1 eV (530%) too low, the measured ones lay between our lowest and typical ones, and one of three orders was wrong. In small molecules all four functionals put such tops about 0.2 eV (15%) under CCSD(T)'s, so their agreement doesn't bound the error. A typical value is also unsure by about 0.2 eV (11 to 27%), from the choice of bonds. In films with a metal, a harder search moved values by up to 0.4 eV (about half their size), and a large molecule's typical ones by far more."], "members": [{"member": "Si–CH₃", "note": "It's over 3 bonds. A doubt at one of them: The path's stretches weren't all joined by saddles' own descents, so it may have a further hump.", "r²SCAN+rVV10": 1.44, "r²SCAN": 1.74, "rev-vdW-DF2": 1.5, "PBE0-D3(BJ)": 1.51}, {"member": "Si–O", "note": "It's over 3 bonds.", "r²SCAN+rVV10": 1.25, "r²SCAN": 1.56, "rev-vdW-DF2": 1.21, "PBE0-D3(BJ)": 1.25}], "agreement": {"margin": 0.1, "all methods": {"on_each_member's_sign": {"agree": 2, "disagree": 0}, "on_each_pair's_order": {"agree": 1, "disagree": 0}}, "r²SCAN against r²SCAN+rVV10": {"on_each_member's_sign": {"agree": 2, "disagree": 0}, "on_each_pair's_order": {"agree": 1, "disagree": 0}, "mean_difference": 0.305, "mean_absolute_difference_as_percent_of_the_mean_size": 22.7, "mean_absolute_difference_in_changes_between_members_as_percent_of_their_mean_size": 5.3}, "rev-vdW-DF2 against r²SCAN+rVV10": {"on_each_member's_sign": {"agree": 2, "disagree": 0}, "on_each_pair's_order": {"agree": 1, "disagree": 0}, "mean_difference": 0.01, "mean_absolute_difference_as_percent_of_the_mean_size": 3.7, "mean_absolute_difference_in_changes_between_members_as_percent_of_their_mean_size": 52.6}, "PBE0-D3(BJ) against r²SCAN+rVV10": {"on_each_member's_sign": {"agree": 2, "disagree": 0}, "on_each_pair's_order": {"agree": 1, "disagree": 0}, "mean_difference": 0.035, "mean_absolute_difference_as_percent_of_the_mean_size": 2.6, "mean_absolute_difference_in_changes_between_members_as_percent_of_their_mean_size": 36.8}}}, {"quantity": "a typical barrier, in eV", "methods_and_checks": ["Plane-wave PAW DFT in VASP 6.6.1, at Γ, in periodic amorphous cells with no surface, which a learned potential quenched or annealed and DFT relaxed. The learned potential PET-MAD searched the bonds, and r²SCAN+rVV10 repeated a few. The other methods are single points at its structures. A molecule H–Y splits across a bond M–X, to give M–Y and X–H. It reacts, with no second one to help it, and energies have no zero-point term. A top is a path's highest saddle, and its barrier counts from the lowest minimum found before it, inside the film. A lowest value is among the few bonds that DFT repeated, and a typical one is a mean over about three near the potential's median. Energies over the free gas include the strain of making room in a cell of fixed volume, which a surface would spare, and which can outweigh the bonds' own energies in a dense film or for a large molecule. At a metal, Y usually ends among several cations, of which M is only one and needn't be the nearest, so a film's different bonds can give much the same products. In a silicate X may have no second Si, so that the reaction there cuts no bridge between two Si. These reactions missed our thin check against measurements: the lowest energies of reaction were about 1.1 eV (530%) too low, the measured ones lay between our lowest and typical ones, and one of three orders was wrong. In small molecules all four functionals put such tops about 0.2 eV (15%) under CCSD(T)'s, so their agreement doesn't bound the error. A typical value is also unsure by about 0.2 eV (11 to 27%), from the choice of bonds. In films with a metal, a harder search moved values by up to 0.4 eV (about half their size), and a large molecule's typical ones by far more."], "members": [{"member": "Si–CH₃", "note": "It's over 3 bonds. A doubt at one of them: The path's stretches weren't all joined by saddles' own descents, so it may have a further hump.", "r²SCAN+rVV10": 1.84, "r²SCAN": 1.87, "rev-vdW-DF2": 1.86, "PBE0-D3(BJ)": 1.91}, {"member": "Si–O", "note": "It's over 3 bonds.", "r²SCAN+rVV10": 1.64, "r²SCAN": 1.69, "rev-vdW-DF2": 1.56, "PBE0-D3(BJ)": 1.65}], "agreement": {"margin": 0.1, "all methods": {"on_each_member's_sign": {"agree": 2, "disagree": 0}, "on_each_pair's_order": {"agree": 1, "disagree": 0}}, "r²SCAN against r²SCAN+rVV10": {"on_each_member's_sign": {"agree": 2, "disagree": 0}, "on_each_pair's_order": {"agree": 1, "disagree": 0}, "mean_difference": 0.04, "mean_absolute_difference_as_percent_of_the_mean_size": 2.3, "mean_absolute_difference_in_changes_between_members_as_percent_of_their_mean_size": 10.0}, "rev-vdW-DF2 against r²SCAN+rVV10": {"on_each_member's_sign": {"agree": 2, "disagree": 0}, "on_each_pair's_order": {"agree": 1, "disagree": 0}, "mean_difference": -0.03, "mean_absolute_difference_as_percent_of_the_mean_size": 2.9, "mean_absolute_difference_in_changes_between_members_as_percent_of_their_mean_size": 50.0}, "PBE0-D3(BJ) against r²SCAN+rVV10": {"on_each_member's_sign": {"agree": 2, "disagree": 0}, "on_each_pair's_order": {"agree": 1, "disagree": 0}, "mean_difference": 0.04, "mean_absolute_difference_as_percent_of_the_mean_size": 2.3, "mean_absolute_difference_in_changes_between_members_as_percent_of_their_mean_size": 30.0}}}, {"quantity": "a typical energy of reaction, in eV", "methods_and_checks": ["Plane-wave PAW DFT in VASP 6.6.1, at Γ, in periodic amorphous cells with no surface, which a learned potential quenched or annealed and DFT relaxed. The learned potential PET-MAD searched the bonds, and r²SCAN+rVV10 repeated a few. The other methods are single points at its structures. A molecule H–Y splits across a bond M–X, to give M–Y and X–H. It reacts, with no second one to help it, and energies have no zero-point term. A top is a path's highest saddle, and its barrier counts from the lowest minimum found before it, inside the film. A lowest value is among the few bonds that DFT repeated, and a typical one is a mean over about three near the potential's median. Energies over the free gas include the strain of making room in a cell of fixed volume, which a surface would spare, and which can outweigh the bonds' own energies in a dense film or for a large molecule. At a metal, Y usually ends among several cations, of which M is only one and needn't be the nearest, so a film's different bonds can give much the same products. In a silicate X may have no second Si, so that the reaction there cuts no bridge between two Si. These reactions missed our thin check against measurements: the lowest energies of reaction were about 1.1 eV (530%) too low, the measured ones lay between our lowest and typical ones, and one of three orders was wrong. In small molecules all four functionals put such tops about 0.2 eV (15%) under CCSD(T)'s, so their agreement doesn't bound the error. A typical value is also unsure by about 0.2 eV (11 to 27%), from the choice of bonds. In films with a metal, a harder search moved values by up to 0.4 eV (about half their size), and a large molecule's typical ones by far more."], "members": [{"member": "Si–CH₃", "note": "It's over 3 bonds.", "r²SCAN+rVV10": -0.98, "r²SCAN": -0.95, "rev-vdW-DF2": -0.9, "PBE0-D3(BJ)": -0.97}, {"member": "Si–O", "note": "It's over 3 bonds.", "r²SCAN+rVV10": 0.53, "r²SCAN": 0.84, "rev-vdW-DF2": 0.58, "PBE0-D3(BJ)": 0.49}], "agreement": {"margin": 0.1, "all methods": {"on_each_member's_sign": {"agree": 2, "disagree": 0}, "on_each_pair's_order": {"agree": 1, "disagree": 0}}, "r²SCAN against r²SCAN+rVV10": {"on_each_member's_sign": {"agree": 2, "disagree": 0}, "on_each_pair's_order": {"agree": 1, "disagree": 0}, "mean_difference": 0.17, "mean_absolute_difference_as_percent_of_the_mean_size": 22.5, "mean_absolute_difference_in_changes_between_members_as_percent_of_their_mean_size": 18.5}, "rev-vdW-DF2 against r²SCAN+rVV10": {"on_each_member's_sign": {"agree": 2, "disagree": 0}, "on_each_pair's_order": {"agree": 1, "disagree": 0}, "mean_difference": 0.065, "mean_absolute_difference_as_percent_of_the_mean_size": 8.6, "mean_absolute_difference_in_changes_between_members_as_percent_of_their_mean_size": 2.0}, "PBE0-D3(BJ) against r²SCAN+rVV10": {"on_each_member's_sign": {"agree": 2, "disagree": 0}, "on_each_pair's_order": {"agree": 1, "disagree": 0}, "mean_difference": -0.015, "mean_absolute_difference_as_percent_of_the_mean_size": 3.3, "mean_absolute_difference_in_changes_between_members_as_percent_of_their_mean_size": 3.3}}}]}